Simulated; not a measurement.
{"formula": "Ta4VB6", "space_group": "Cmmm", "property": "magnetic ground state among collinear orders", "method": {"name": "r²SCAN", "program": "dft", "known_error": "On metals of V to Ni other than oxides and halides in our tests, it told rightly whether a magnet has a net moment or is an antiferromagnet in 82 of 96, made strong magnets' net moments 14% too large on average, and gave moments to 13 of 22 that have no magnetic order. Its competing phases and elements may have used any of our builds. Put on one zero, their energies agreed within 0.13 meV per atom in nine of ten, but about one magnetic run in fifty ended in another state."}, "notes": ["The moments are spins alone, and a site's is that within a sphere whose radius is about 0.4 of its atom's shortest bond.", "The values with spin–orbit coupling rest on a further run, with no atom moved and the spins started along c. All the others leave it out.", "The polarisation is averaged over about 0.1 eV.", "Moments that are too large can reverse the polarisation's sign, as they do in iron.", "In our tests r²SCAN made most magnetic metals' net moments too large, a few by over half. A weak moment can be several times too large, and even a large one may not be real."], "caution": "Some of these results are doubtful; see the notes after them.", "values": {"magnetic_order": "ferromagnetic", "kind_of_order_is_decided_in_this_method": false, "net_moment_μB_per_formula_unit": 0.1, "magnetisation_T": 0.01, "site_moments_μB": {"V": 0.11}, "spin_polarisation_at_fermi_level_percent": 0, "with_spin_orbit": {"net_spin_moment_μB_per_formula_unit": 0.08}, "without_it_on_the_same_k_points": {"net_spin_moment_μB_per_formula_unit": 0.07}, "list_of_orders": [{"order": "parallel spins", "energy_meV_per_magnetic_atom": 0}, {"order": "no moments", "energy_meV_per_magnetic_atom": 0.1}]}, "structure": {"cell": {"a": 3.112, "b": 22.468, "c": 3.253}, "sites": [["Ta", "4i", 0, 0.3876, 0], ["Ta", "4j", 0, 0.1935, 0.5], ["V", "2a", 0, 0, 0], ["B", "4i", 0, 0.2734, 0], ["B", "4j", 0, 0.0794, 0.5], ["B", "4j", 0, 0.4621, 0.5]], "relaxed_in": "r²SCAN", "starting_structure": "a calculated one from the Open Quantum Materials Database"}, "ground_state": {"method": "r²SCAN", "program": "dft", "energy_above_hull_meV_per_atom": 38}, "notes_on_the_results": {"notes": ["By their coarse meshes of k-points, the list's energies can be several meV off.", "The magnetic order is undecided, since the lowest states are too close to rank with confidence. The values are for one of them. DFT often gives a metal weak moments that the real one lacks, so this one's may not be real.", "This is the lowest state found from six collinear starts. The list's distances and energies, per V, are from rougher runs with fewer k-points, on the structure relaxed from parallel spins. With the two compared states relaxed and with the full k-points, the best other state lies 1.0 meV per V higher."]}}